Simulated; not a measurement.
{"formula": "BaCaLa2Ir", "space_group": "P4/mmm", "property": "orbital make-up of the electronic states", "method": {"name": "r²SCAN, with Löwdin's projections of the states", "program": "our DFT code", "known_error": "In our tests on 61 crystals, our DFT code and VASP agreed within 0.05 eV on a centre and 1 point on a share nine times in ten, but another choice of orbitals often changes a share by 10 to 60% of itself, and typically moves a centre by 0.1 eV, or by 0.3 for an early metal's d and 0.7 for a metal's p."}, "notes": ["Our DFT code projects the states on free atoms' orbitals, made orthogonal by Löwdin's method, and our own script averages over energy, so counts and shares are approximate.", "A shell's centre is the mean energy of the middle 80% of its filled states, over all its element's atoms, and its marks are the means around their 10% and 90% points. Its count includes its share of the bonds, so a formally empty shell has one too.", "Energies are from the Fermi level, and states are counted down to −12 eV, or −17 for Ba 5p and La 5d. A shell may have gaps between its marks, so its centre is a mean and needn't be a level. Weight in a distant band can pull a mark far out, and the centre too.", "Densities of states are of both spins, and are converged to about 5%, except beside narrow peaks and in dips. Those at the Fermi level are averaged over about 0.1 eV, so beside a steep edge they take in its tail.", "The rest of the states lies in shells that aren't named, such as most elements' outer s, or in no orbital, as between the atoms. Most metals' empty p shells aren't projected on, so their neighbours' counts and shares take in part of that weight.", "The empty d shells of Ba and Ca are projected on for the shares, and not for the counts.", "The d shells of Ba, Ca and La are wide enough to take in part of the neighbours' states, so their weight in the filled states and at the Fermi level can be too high.", "The f shell of La is empty in the free atom, so its count is mixed in from other states, and its weight in the filled states and at the Fermi level depends much on the projection.", "These states are calculated without spin–orbit coupling, which would split Ba 5p and Ir 5d."], "structure": {"cell": {"a": 5.672, "c": 6.002}, "sites": [["Ba", "1a", 0, 0, 0], ["Ca", "1c", 0.5, 0.5, 0], ["La", "2e", 0, 0.5, 0.5], ["Ir", "1d", 0.5, 0.5, 0.5]], "relaxed_in": "r²SCAN", "starting_structure": "a calculated one from the Alexandria database"}, "values": {"filled_shells": {"Ba 5p": {"electrons_per_atom": 5.9, "centre_eV": -14.47, "lower_mark_eV": -14.5, "upper_mark_eV": -14.4}, "La 5d": {"electrons_per_atom": 2.4, "centre_eV": -1.59, "lower_mark_eV": -3.5, "upper_mark_eV": -0.2}, "La 4f": {"electrons_per_atom": 0.2, "centre_eV": -1.89, "lower_mark_eV": -3.0, "upper_mark_eV": -0.2}, "Ir 5d": {"electrons_per_atom": 8.1, "centre_eV": -2.69, "lower_mark_eV": -3.2, "upper_mark_eV": -1.9}}, "states_at_the_fermi_level_per_eV_per_atom": 0.73, "mean_states_per_eV_per_atom_in_ranges_from_the_fermi_level": {"−1.5 to 0 eV": 0.81, "−0.3 to 0 eV": 0.88, "0 to 0.3 eV": 0.71, "0 to 1.5 eV": 1.36}, "shares_at_the_fermi_level_percent": {"La 5d": 37, "Ba 5d": 27, "Ca 3d": 10, "Ir 5d": 5, "La 4f": 4, "the rest": 17}, "states_at_the_fermi_level_per_eV_per_atom_of_its_element": {"Ba 5d": 1.01, "Ca 3d": 0.36, "La 5d": 0.67, "La 4f": 0.074, "Ir 5d": 0.17}}, "ground_state": {"method": "r²SCAN", "program": "our DFT code", "energy_above_hull_meV_per_atom": 51, "magnetic_order": "none"}, "notes_on_the_results": {"notes": ["Within 1.5 eV of the Fermi level the density of states, per eV and atom and averaged over about 0.1 eV, is highest (1.96) at +1.20 eV. Within 1.5 eV of the Fermi level it is lowest (0.57) at −1.15 eV."]}, "run_times": {"this_property": ["Our DFT code, r²SCAN single point with density of states, 2 runs (5 atoms, 6×6×6 k-mesh, 1,584-point k-mesh for the density of states): 40 to 45 s each on 4 vCPUs (AMD EPYC).", "Of these, the runs added for the analysis of the shells (methods run: r²SCAN) used 2.7 vCPU-minutes.", "Of these, the runs added for the analysis of the Fermi level (methods run: r²SCAN) used 3.0 vCPU-minutes.", "A calculation may also rest on runs that weren't added for it."]}}